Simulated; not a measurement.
{"formula": "NaHP2O6", "space_group": "C2/c", "property": "orbital make-up of the electronic states", "method": {"name": "r²SCAN, with Löwdin's projections of the states", "program": "our DFT code", "known_error": "In our tests on 61 crystals, our DFT code and VASP agreed within 0.05 eV on a centre and 1 point on a share nine times in ten, but another choice of orbitals often changes a share by 10 to 60% of itself, and typically moves a centre by 0.1 eV, or by 0.3 for an early metal's d and 0.7 for a metal's p."}, "notes": ["Our DFT code projects the states on free atoms' orbitals, made orthogonal by Löwdin's method, and our own script averages over energy, so counts and shares are approximate.", "A shell's centre is the mean energy of the middle 80% of its filled states, over all its element's atoms, and its marks are the means around their 10% and 90% points. Its count includes its share of the bonds, so a formally empty shell has one too.", "What a shell has below the lowest energy that is counted, as in the 2s bands of N, O and F, is left out, so its count can be short.", "Energies are from the valence-band top, and states are counted down to −12 eV. A shell may have gaps between its marks, so its centre is a mean and needn't be a level. Weight in a distant band can pull a mark far out, and the centre too.", "The shares of the highest filled and the lowest empty state are means over any states that are degenerate with them. Those within 0.3 eV can differ, since a flatter band nearby can outweigh that state.", "The remaining notes are on the crystal's structure and ground state.", "The gap in r²SCAN is typically 20 to 30% too narrow, by our tests."], "caution": "Some of these results are doubtful; see the notes after them.", "values": {"filled_shells": {"H 1s": {"electrons_per_atom": 0.4, "centre_eV": -7.8, "lower_mark_eV": -9.9, "upper_mark_eV": -5.3}, "P 3p": {"electrons_per_atom": 1.2, "centre_eV": -5.47, "lower_mark_eV": -9.8, "upper_mark_eV": -1.4}, "O 2p": {"electrons_per_atom": 5.0, "centre_eV": -2.7, "lower_mark_eV": -7.4, "upper_mark_eV": -0.3}}, "shares_within_0.3_eV_of_the_valence_band_top_percent": {"O 2p": 98, "P 3p": 1, "the rest": 2}, "shares_within_0.3_eV_of_the_conduction_band_bottom_percent": {"O 2p": 3, "H 1s": 3, "the rest": 93}, "shares_of_the_highest_filled_state_percent": {"O 2p": 98, "P 3p": 1, "the rest": 1}, "shares_of_the_lowest_empty_state_percent": {"H 1s": 3, "O 2p": 2, "the rest": 95}}, "structure": {"cell": {"a": 11.054, "b": 11.149, "c": 4.649, "beta": 109.53}, "sites": [["Na", "4e", 0, 0.1804, 0.25], ["H", "4e", 0, 0.6691, 0.25], ["P", "8f", 0.1841, 0.419, 0.6624], ["O", "8f", 0.0847, 0.323, 0.6449], ["O", "8f", 0.1459, 0.4649, 0.3167], ["O", "8f", 0.1798, 0.1122, 0.2043]], "relaxed_in": "r²SCAN", "starting_structure": "a calculated one from the Alexandria database"}, "ground_state": {"method": "r²SCAN", "program": "our DFT code", "energy_above_hull_meV_per_atom": 35, "magnetic_order": "none"}, "notes_on_the_results": {"notes": ["The rest of the states lies in shells that aren't named, such as most elements' outer s, or in no orbital, as between the atoms. At the conduction-band bottom it is so large that the named shells are a poor description. Most metals' empty p shells aren't projected on, so their neighbours' counts and shares take in part of that weight."]}, "run_times": {"this_property": ["Our DFT code, r²SCAN single point with density of states (20 atoms, 96 k-points, 832-point k-mesh for the density of states): 51 s on 16 vCPUs (Intel Xeon)."]}}